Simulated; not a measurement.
{"formula": "RbKRhF6", "space_group": "P3m1", "property": "magnetic ground state among collinear orders", "method": {"name": "r²SCAN", "program": "dft", "known_error": "On insulators without a U in our tests, it told rightly whether a magnet has a net moment or is an antiferromagnet in 124 of 135, missed measured ordered moments by 0.4 μB on average, and gave an order to 9 of 22 that really have none. Its competing phases and elements may have used any of our builds. Put on one zero, their energies agreed within 0.13 meV per atom in nine of ten, but about one magnetic run in fifty ended in another state."}, "notes": ["The moments are spins alone, and a site's is that within a sphere whose radius is about 0.4 of its atom's shortest bond. That holds only a third to three quarters of a 4d or 5d ion's spin.", "A label such as F1 counts that element's sites, in the structure's order."], "caution": "Some of these results are doubtful; see the notes after them.", "structure": {"cell": {"a": 5.824, "c": 4.701}, "sites": [["Rb", "1a", 0, 0, 0], ["K", "1b", "1/3", "2/3", 0.4254], ["Rh", "1c", "2/3", "1/3", 0.7118], ["F", "3d", 0.5071, 0.4929, 0.9359], ["F", "3d", 0.8246, 0.1754, 0.4844]], "relaxed_in": "r²SCAN", "starting_structure": "a calculated one from the Alexandria database"}, "values": {"magnetic_order": "antiferromagnetic", "kind_of_order_is_decided_in_this_method": true, "net_moment_μB_per_formula_unit": 0.0, "site_moments_μB": {"Rh": [0.59, -0.59], "F1": [0.04, -0.04], "F2": [0.04, -0.04]}, "list_of_orders": [{"order": "the ground state's order (spins opposed in all of the Rh–Rh pairs at 4.70 Å and none at 5.82 Å)", "energy_meV_per_magnetic_atom": -2.1}, {"order": "spins opposed in all of the Rh–Rh pairs at 4.70 Å and 2/3 at 5.82 Å", "energy_meV_per_magnetic_atom": -1.9}, {"order": "parallel spins", "energy_meV_per_magnetic_atom": 0}, {"order": "spins opposed in none of the Rh–Rh pairs at 4.70 Å and 2/3 at 5.82 Å", "energy_meV_per_magnetic_atom": 0.2}]}, "ground_state": {"method": "r²SCAN", "program": "dft", "energy_above_hull_meV_per_atom": 4}, "notes_on_the_results": {"notes": ["By their coarse meshes of k-points, the list's energies can be several meV off.", "Spins are opposed in all of the Rh–Rh pairs at 4.70 Å and in none at 5.82 Å. The spins form alternating (001) layers, 4.7 Å apart.", "This is the lowest state found from five collinear starts. The list's distances and energies, per Rh, are from rougher runs with fewer k-points, on the structure relaxed from parallel spins. With the full k-points, and relaxed only where that promised a gain, this state lies 2.1 meV per Rh below parallel spins. Relaxing this order promised next to no gain, so its structure is the one to which the parallel start relaxed. The list leaves out the state without moments, which lies at +267.", "Without a U, the gap in r²SCAN of a compound with moments on an open d shell can be several times too narrow.", "The ground state leaves out spin–orbit coupling, which is strong on Rh, and can change or remove the moments, and with them the order and any gap."]}}